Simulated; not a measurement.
{"series": "W on Hf's site in different crystals", "what_changes": "the host, in order of its band gap", "about": "These values are gathered from the members' own records, and the series may have further members that aren't given here. A pair of members is compared in the methods that have both. The methods disagree on it if two put it in opposite orders, each by more than any stated margin, and it's otherwise too close to tell if one is within that margin. Signs are counted likewise. A percentage is null where the mean size is within the margin. Agreement between methods doesn't show that they're right.", "quantities": [{"quantity": "the donor level, at which it stops being positive, in eV below the conduction-band bottom", "methods_and_checks": ["Each member is one guest atom in a supercell at one k-point, corrected for the cell's size, and usually by a larger cell in r²SCAN, which in narrow gaps has four. With VASP its structures were searched for in PBEsol and relaxed in r²SCAN, with rVV10 where that is named. The hybrids HSE06 and DD-RSH-CAM, in our DFT code, start mainly from those and from each other's, and r²SCAN's levels are set against HSE06's band edges, so the three aren't independent. Spin–orbit coupling is left out. Where an element has several sites, members may be on different ones. A value that isn't settled is left out, and the members' own records have further doubts. On 104 measured levels r²SCAN was 14% of the gap off on average, which passed our mark. It missed on 3d metals on a site and in Ge. On 105 measured levels HSE06 was 13% of the gap off on average, which passed our mark. It missed on 3d metals on a site, on interstitials and in Ge. On 98 measured levels DD-RSH-CAM was 16% of the gap off on average, which passed our mark. It missed on 3d metals on a site, on interstitials, in Ge, on single acceptors, on interstitial hydrogen and on 3d metals. The tests of the method as it's run here weren't blind: the calculation, and our rules for which values count, were refined after results on those cases had been seen, though nothing was fitted to them. In earlier blind tests against measurement, all three passed our mark on hydrogen and missed it on single donors, and r²SCAN passed it on 3d metals and missed it on single acceptors. A level in the gap is never negative, so the tally of signs says nothing here."], "members": [{"member": "HfS2 (P-3m1)", "r²SCAN+rVV10": 1.06, "HSE06": 1.14, "DD-RSH-CAM": 1.29}, {"member": "HfZrO4 (Cmmm)", "r²SCAN": 1.73, "HSE06": 1.72, "DD-RSH-CAM": 2.32}, {"member": "HfZrO4 (P-1)", "r²SCAN": 1.99, "HSE06": 1.95, "DD-RSH-CAM": 2.53}, {"member": "HfZrO4 (P2_1)", "r²SCAN": 2.36, "HSE06": 2.29, "DD-RSH-CAM": 2.81}, {"member": "HfO2 (P2_1/c)", "note": "It was also given starting structures that our other runs suggested, which other members may have lacked.", "r²SCAN": 2.36, "HSE06": 2.24, "DD-RSH-CAM": 2.83}, {"member": "HfO2 (Pca2_1)", "note": "It was also given starting structures that our other runs suggested, which other members may have lacked.", "r²SCAN": 2.78, "HSE06": 2.65, "DD-RSH-CAM": 3.19}, {"member": "HfSiO4 (I4_1/amd)", "r²SCAN": 3.28, "HSE06": 3.22, "DD-RSH-CAM": 4.11}], "agreement": {"margin": 0.05, "all methods": {"on_each_member's_sign": {"agree": 7, "disagree": 0}, "on_each_pair's_order": {"agree": 20, "disagree": 0, "too_close_to_tell": 1}}, "DD-RSH-CAM against HSE06": {"on_each_member's_sign": {"agree": 7, "disagree": 0}, "on_each_pair's_order": {"agree": 20, "disagree": 0, "too_close_to_tell": 1}, "mean_difference": 0.553, "mean_absolute_difference_as_percent_of_the_mean_size": 25.4, "mean_absolute_difference_in_changes_between_members_as_percent_of_their_mean_size": 28.8}, "r²SCAN against HSE06": {"on_each_member's_sign": {"agree": 6, "disagree": 0}, "on_each_pair's_order": {"agree": 14, "disagree": 0, "too_close_to_tell": 1}, "mean_difference": 0.0717, "mean_absolute_difference_as_percent_of_the_mean_size": 3.1, "mean_absolute_difference_in_changes_between_members_as_percent_of_their_mean_size": 8.8}}}, {"quantity": "the acceptor level, at which it turns negative, in eV above the valence-band top", "methods_and_checks": ["Each member is one guest atom in a supercell at one k-point, corrected for the cell's size, and usually by a larger cell in r²SCAN, which in narrow gaps has four. With VASP its structures were searched for in PBEsol and relaxed in r²SCAN, with rVV10 where that is named. The hybrids HSE06 and DD-RSH-CAM, in our DFT code, start mainly from those and from each other's, and r²SCAN's levels are set against HSE06's band edges, so the three aren't independent. Spin–orbit coupling is left out. Where an element has several sites, members may be on different ones. A value that isn't settled is left out, and the members' own records have further doubts. On 104 measured levels r²SCAN was 14% of the gap off on average, which passed our mark. It missed on 3d metals on a site and in Ge. On 105 measured levels HSE06 was 13% of the gap off on average, which passed our mark. It missed on 3d metals on a site, on interstitials and in Ge. On 98 measured levels DD-RSH-CAM was 16% of the gap off on average, which passed our mark. It missed on 3d metals on a site, on interstitials, in Ge, on single acceptors, on interstitial hydrogen and on 3d metals. The tests of the method as it's run here weren't blind: the calculation, and our rules for which values count, were refined after results on those cases had been seen, though nothing was fitted to them. In earlier blind tests against measurement, all three passed our mark on hydrogen and missed it on single donors, and r²SCAN passed it on 3d metals and missed it on single acceptors. A level in the gap is never negative, so the tally of signs says nothing here."], "members": [{"member": "HfS2 (P-3m1)", "r²SCAN+rVV10": 1.11, "HSE06": 1.12, "DD-RSH-CAM": 1.17}, {"member": "HfZrO4 (Cmmm)", "r²SCAN": 3.98, "HSE06": 4.13, "DD-RSH-CAM": 4.72}, {"member": "HfZrO4 (P-1)", "r²SCAN": 4.91, "HSE06": 5.15, "DD-RSH-CAM": 5.93}, {"member": "HfZrO4 (P2_1)", "r²SCAN": 4.65, "HSE06": 4.73, "DD-RSH-CAM": 5.25}, {"member": "HfO2 (P2_1/c)", "note": "It was also given starting structures that our other runs suggested, which other members may have lacked.", "r²SCAN": 4.77, "HSE06": 4.93, "DD-RSH-CAM": 5.49}, {"member": "HfO2 (Pca2_1)", "note": "It was also given starting structures that our other runs suggested, which other members may have lacked.", "r²SCAN": 4.66, "HSE06": 4.84, "DD-RSH-CAM": 5.39}, {"member": "HfSiO4 (I4_1/amd)", "r²SCAN": 5.33, "HSE06": 5.42, "DD-RSH-CAM": 6.23}], "agreement": {"margin": 0.05, "all methods": {"on_each_member's_sign": {"agree": 7, "disagree": 0}, "on_each_pair's_order": {"agree": 20, "disagree": 0, "too_close_to_tell": 1}}, "DD-RSH-CAM against HSE06": {"on_each_member's_sign": {"agree": 7, "disagree": 0}, "on_each_pair's_order": {"agree": 21, "disagree": 0}, "mean_difference": 0.551, "mean_absolute_difference_as_percent_of_the_mean_size": 12.7, "mean_absolute_difference_in_changes_between_members_as_percent_of_their_mean_size": 18.8}, "r²SCAN against HSE06": {"on_each_member's_sign": {"agree": 6, "disagree": 0}, "on_each_pair's_order": {"agree": 14, "disagree": 0, "too_close_to_tell": 1}, "mean_difference": -0.15, "mean_absolute_difference_as_percent_of_the_mean_size": 3.1, "mean_absolute_difference_in_changes_between_members_as_percent_of_their_mean_size": 13.8}}}, {"quantity": "formation energy from the elements at 0 K, with the Fermi level in mid-gap, in eV", "methods_and_checks": ["The guest comes from its element at 0 K, and any atom that it replaces returns to its own, so no compound limits their chemical potentials. The Fermi level is in the middle of HSE06's gap, and each method has its own lowest charge there. The elements have r²SCAN's structures and magnetic orders in each method, but for weak moments and moves worth under 0.05 eV, and any change that r²SCAN found in a larger supercell is added in each. Unless it's noted otherwise, the r²SCAN and rev-vdW-DF2 values are VASP's, shifted by our DFT code's difference from it on single points in r²SCAN. The HSE06 value comes from the same code and supercells as its levels, with no dispersion forces. The rev-vdW-DF2 value comes from single points in VASP on r²SCAN's structures and spins, at each charge within 0.5 eV of the lowest in r²SCAN. HSE06's and rev-vdW-DF2's formation energies haven't been checked against measurements."], "members": [{"member": "HfS2 (P-3m1)", "note": "The charge in mid-gap is 0 in r²SCAN+rVV10, 0 in HSE06, +1 in rev-vdW-DF2. HSE06's value rests on elemental Hf and W, and a hybrid is poorly suited to a metal with partly filled d bands.", "r²SCAN+rVV10": 4.52, "HSE06": 4.42, "rev-vdW-DF2": 4.2}, {"member": "HfZrO4 (Cmmm)", "note": "HSE06's value rests on elemental Hf and W, and a hybrid is poorly suited to a metal with partly filled d bands. The shift of VASP's values is 0.74 eV downwards.", "r²SCAN": 4.58, "HSE06": 4.77, "rev-vdW-DF2": 4.25}, {"member": "HfZrO4 (P-1)", "note": "HSE06's value rests on elemental Hf and W, and a hybrid is poorly suited to a metal with partly filled d bands. The shift of VASP's values is 0.66 eV downwards.", "r²SCAN": 5.08, "HSE06": 5.25, "rev-vdW-DF2": 4.79}, {"member": "HfZrO4 (P2_1)", "note": "HSE06's value rests on elemental Hf and W, and a hybrid is poorly suited to a metal with partly filled d bands. The shift of VASP's values is 0.65 eV downwards.", "r²SCAN": 5.29, "HSE06": 5.45, "rev-vdW-DF2": 5.02}, {"member": "HfO2 (P2_1/c)", "note": "The charge in mid-gap is +1 in r²SCAN, +1 in HSE06, +2 in rev-vdW-DF2. HSE06's value rests on elemental Hf and W, and a hybrid is poorly suited to a metal with partly filled d bands. The shift of VASP's values is 0.58 eV downwards. It was also given starting structures that our other runs suggested, which other members may have lacked.", "r²SCAN": 5.6, "HSE06": 5.58, "rev-vdW-DF2": 5.29}, {"member": "HfO2 (Pca2_1)", "note": "The charge in mid-gap is +1 in r²SCAN, +1 in HSE06, +2 in rev-vdW-DF2. HSE06's value rests on elemental Hf and W, and a hybrid is poorly suited to a metal with partly filled d bands. The shift of VASP's values is 0.57 eV downwards. It was also given starting structures that our other runs suggested, which other members may have lacked.", "r²SCAN": 5.85, "HSE06": 5.81, "rev-vdW-DF2": 5.56}, {"member": "HfSiO4 (I4_1/amd)", "note": "HSE06's value rests on elemental Hf and W, and a hybrid is poorly suited to a metal with partly filled d bands. The shift of VASP's values is 0.56 eV downwards.", "r²SCAN": 7.04, "HSE06": 7.04, "rev-vdW-DF2": 6.67}], "agreement": {"margin": 0.1, "all methods": {"on_each_member's_sign": {"agree": 7, "disagree": 0}, "on_each_pair's_order": {"agree": 20, "disagree": 0, "too_close_to_tell": 1}}, "rev-vdW-DF2 against HSE06": {"on_each_member's_sign": {"agree": 7, "disagree": 0}, "on_each_pair's_order": {"agree": 20, "disagree": 0, "too_close_to_tell": 1}, "mean_difference": -0.363, "mean_absolute_difference_as_percent_of_the_mean_size": 6.6, "mean_absolute_difference_in_changes_between_members_as_percent_of_their_mean_size": 14.2}, "r²SCAN against HSE06": {"on_each_member's_sign": {"agree": 6, "disagree": 0}, "on_each_pair's_order": {"agree": 15, "disagree": 0}, "mean_difference": -0.0767, "mean_absolute_difference_as_percent_of_the_mean_size": 1.7, "mean_absolute_difference_in_changes_between_members_as_percent_of_their_mean_size": 14.3}}}]}